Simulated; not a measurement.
{"property": "migration barrier of a dopant or an impurity", "host": "LiTaO3", "host_structure": "rhombohedral", "guest": "Fe", "defect": "interstitial Fe", "charge": 3, "unpaired_electrons": 5, "choice_of_charge": "A rough first look in r²SCAN tried the charges +3, +2, +1 and 0. This one was taken as the lowest of those over part of the gap. It needn't be the stable one at a given Fermi level.", "definition": "The highest point of the lowest path that was found on which the guest can travel without end in at least one direction, counted from the defect's lowest form (a form is a relaxed local minimum), at a fixed charge and spin. As for diffusion in equilibrium, the path needn't pass through that form, though a guest that starts there has to get out of it first. The guest may take a host atom's site while that atom stays beside it (within 3.3 Å for the lowest form, unless the path has a lower one, and about 4.7 Å on the way, or 0.3 Å more in the larger cell). It leaves out the energy to form the defect, and any trapping at others.", "method": "Plane-wave PAW DFT in our DFT code, on the host's r²SCAN lattice, with the supercell fixed and all atoms free. Forms were relaxed from many starts and joined by climbing-image elastic bands, in r²SCAN at 420 eV, in 80 sites with one mean-value k-point. The search then went on from its low forms and hops in 250 sites with the Γ point. In all it took 397 relaxations and 324 bands in r²SCAN. r²SCAN's barrier is from single points on the deciding structures, at 520 eV with one mean-value k-point. HSE06's adds to each of those the change from r²SCAN to HSE06 in the 80-site cell, where both relaxed the forms and the bands. HSE06 had no search of its own. The number of unpaired electrons was held, and a path on which it changes could be lower. A charged cell has a uniform background, and no correction, which would nearly cancel in a barrier. There is no zero-point, thermal, spin–orbit or added dispersion term.", "known_errors": "Against measured barriers of interstitials, r²SCAN missed 13 in covalent semiconductors, mostly silicon, by 0.11 eV on average (at worst 0.75 too low); 5 of H, Li and He in TiO₂, SnO₂ and In₂O₃ by 0.42 eV on average (at worst 1.15 too low); and 10 loosely measured ones, most in nitrides, by 0.43 eV on average (at worst 1.15 too low). HSE06 did about as well. None was of a halogen or in HfO₂, ZrO₂ or Al₂O₃, and a measured barrier can include trapping or be along a harder direction. The search can miss a lower form or path. A second one, with other random starts and twice the effort, moved 3 of 97 barriers by over 0.1 eV. VASP, on the same structures, came within 0.02 eV of 18 r²SCAN barriers of closed-shell defects in hosts with a gap, on average, and 0.11 at worst.", "doubts": ["Some of these results are doubtful; see the notes after them."], "migration_barrier_eV": {"r2SCAN": 2.63, "HSE06": 2.69}, "r2SCAN_barrier_is_for_travel": "in all three dimensions", "directions": {"about": "These are r²SCAN's as relaxed, and those by extent count from form A. Directions and planes are in the conventional cell, and stand for their equivalents, which together may span more dimensions than one path does. All but the lowest had a lighter search, and so are upper bounds.", "r2SCAN_barriers_by_extent_of_travel_eV": {"in all three dimensions": 2.63}, "if_it_never_rests_on_a_host_site": {"r2SCAN_barrier_eV": 3.3, "from_a_form_whose_r2SCAN_energy_is_eV": 0.8, "which_is": "Fe between the sites. Nearest to the guest are 6 O at 1.99 to 2.03 Å and 1 Li at 2.24 Å."}}, "path": {"about": "Structures and energies here are r²SCAN's as relaxed, before the final single points, and energies count from form A. A letter stands for all of a form's copies by symmetry, and a hop may be taken either way. Up to five of the lowest forms are listed, with those on the path. Other atoms than those named may lie well off their sites.", "forms": {"A": {"r2SCAN_energy_eV": 0.0, "is": "Fe on a site of Li, with a displaced Li atom 3.0 Å from it. Nearest to the guest are 6 O at 1.95 to 2.17 Å."}, "B": {"r2SCAN_energy_eV": 0.41, "is": "Fe between the sites, with a displaced Li atom 3.5 Å from it. Nearest to the guest are 3 O at 1.93 to 1.94 Å and 3 O at 2.17 to 2.23 Å."}, "C": {"r2SCAN_energy_eV": 0.76, "is": "Fe 0.4 Å from a site of Li, with a displaced Li atom 2.2 Å from it. Nearest to the guest are 6 O at 1.99 to 2.02 Å and 1 Li at 2.20 Å."}, "D": {"r2SCAN_energy_eV": 0.8, "is": "Fe between the sites. Nearest to the guest are 6 O at 1.99 to 2.03 Å and 1 Li at 2.24 Å."}, "E": {"r2SCAN_energy_eV": 1.41, "is": "Fe 0.3 Å from a site of Ta, with a displaced Li atom 2.4 Å from it, and a host atom on another element's site. Nearest to the guest are 6 O at 1.88 to 2.29 Å."}, "F": {"r2SCAN_energy_eV": 1.76, "is": "Fe 0.7 Å from a site of Ta, with a displaced Ta atom 2.7 Å from it. Nearest to the guest are 3 O at 1.85 Å and 3 O at 2.29 Å."}}, "hops": [{"hop": 1, "between": ["B", "A"], "largest_moves": "Fe by 1.3 Å", "r2SCAN_energies_along_it_eV": [0.41, 0.51, 0.71, 0.33, 0.0]}, {"hop": 2, "between": ["D", "B"], "largest_moves": "Li by 2.9 Å", "r2SCAN_energies_along_it_eV": [0.8, 0.89, 1.14, 1.23, 1.13, 0.93, 0.73, 0.5, 0.41]}, {"hop": 3, "between": ["C", "D"], "largest_moves": "Fe by 3.0 Å and Li by 1.7 Å", "r2SCAN_energies_along_it_eV": [0.76, 1.08, 2.03, 2.63, 2.18, 1.66, 1.13, 0.88, 0.8], "is_the_highest": true}], "a_sequence_of_hops_that_repeats": [1, 2, 3, 3, 2, 1], "at_the_highest_saddle": "Nearest to the guest are 3 O at 1.81 to 1.96 Å and 1 O at 2.16 Å."}, "other_spins_with_energies_over_this_lowest_form": [{"unpaired_electrons": 3, "lowest_form_eV": {"r2SCAN": 1.01, "HSE06": 1.09}, "top_of_its_path_eV": {"r2SCAN": 2.51, "HSE06": 2.63}}, {"unpaired_electrons": 1, "lowest_form_eV": {"r2SCAN_in_the_smaller_cell": 1.06}, "top_of_its_path_eV": {"r2SCAN_in_the_smaller_cell": 3.04}}], "r2SCAN_as_relaxed_by_sites_in_the_supercell_eV": {"80": 2.61, "250": 2.63, "80, for the larger cell's form and saddle": 2.61}, "structures": {"about": "The cells are the host's r²SCAN ones. The atoms are those within 4.5 Å of the guest, in Å from it, as r²SCAN relaxed them. The saddle needn't lie beside the lowest form.", "space_group": "R3c (161)", "conventional_cell_ang": [[5.137, 0.0, 0.0], [-2.568, 4.449, 0.0], [0.0, 0.0, 13.802]], "supercell_ang": [[0.0, 0.0, -13.802], [0.0, 14.829, 4.601], [12.842, 7.414, -4.601]], "lowest_form": ["Fe 0.00 0.00 0.00", "O 0.88 1.59 0.71", "O 0.88 -1.60 0.69", "O -1.83 -0.01 0.70", "O 1.50 -0.16 -1.50", "O -0.63 1.38 -1.50", "O -0.88 -1.30 -1.50", "Ta -0.01 0.00 -2.99", "Li -0.04 -2.97 -0.63", "Ta 2.63 -1.53 -0.62", "Ta -0.01 3.05 -0.62", "Ta -2.67 -1.51 -0.61", "O 3.18 -0.06 0.71", "O -1.60 -2.74 0.71", "O -1.57 2.81 0.71", "O 1.62 0.21 3.02", "O -1.01 1.33 3.02", "Ta 2.61 1.48 1.71", "O -0.69 -1.51 3.05", "Ta -2.61 1.55 1.71", "Ta -0.07 -3.01 1.90", "Li 2.56 1.48 -2.22", "Li -2.59 1.49 -2.23", "Li 2.57 -1.47 2.40", "O 1.80 -2.98 -1.58", "Li -0.02 2.98 2.40", "Li -2.61 -1.47 2.42", "O 1.63 3.17 -1.58", "O -3.57 -0.15 -1.58", "Ta -0.01 0.04 4.00", "Li 0.02 -2.99 -2.69", "O 0.98 1.33 -3.88", "O -1.67 0.20 -3.87", "O 0.63 -1.52 -3.91", "O 3.44 -2.75 0.73", "O -4.11 -1.62 0.74", "O 0.64 4.38 0.73", "O 0.59 -4.39 0.68"], "highest_saddle": ["Fe 0.00 0.00 0.00", "O -0.55 -1.07 -1.35", "O 0.36 1.03 1.46", "O 1.59 0.61 -0.96", "O -1.78 -0.64 1.05", "O -0.45 2.26 -0.98", "Li 1.38 -0.84 2.00", "O 0.24 -2.29 1.14", "Li -1.55 0.79 -2.00", "Ta 1.27 2.45 -0.04", "Ta -1.48 -2.43 -0.11", "Ta 1.23 -0.81 -2.54", "Ta -1.50 0.83 2.39", "O 2.11 -2.04 -1.17", "O -2.39 2.07 1.27", "O 3.14 -0.79 1.23", "O 0.22 0.55 -3.43", "O -3.31 0.67 -1.08", "O -0.44 -0.54 3.53", "O 2.81 2.07 1.16", "O -3.07 -2.07 -1.06", "Li 1.17 2.20 3.00", "O 0.53 3.70 1.22", "Li -1.37 -2.24 3.01", "Li -1.42 3.69 0.58", "O -0.71 -3.82 -1.09", "Li -3.94 -0.72 0.50", "O 2.18 0.51 3.47", "O -2.32 -0.53 -3.41", "O 0.55 -2.29 -3.46", "O -0.74 2.19 3.58", "Li 3.82 0.76 -1.78", "Li 1.20 -3.74 -1.77", "Ta 3.72 -2.21 -0.16", "O 2.19 3.61 -1.13", "O -2.29 -3.51 1.26", "Ta 1.18 -3.70 2.15", "Ta 3.80 0.74 2.19", "O 1.78 -2.20 3.44", "O -1.99 2.14 -3.37", "O 2.87 -0.54 -3.40"]}, "notes_on_the_results": {"doubts": ["If the spin changes on the way, to 3 unpaired electrons, the barrier in r²SCAN could be as low as 2.51 eV. The crossing between the spins wasn't calculated."]}, "warnings_in_any_run_including_those_set_aside": {"cutoff_below_recommended": "The cutoff of 420 eV is below the recommended 500 eV.", "changed_orbitals": "An atom's p, d or f electrons moved to other orbitals or atoms between two SCF runs.", "changed_spin": "The magnetic moment of an atom or the cell changed by 0.3 Bohr magnetons between two SCF runs.", "neb_end_point": "The last end point is at least 1.402 eV higher than another geometry on the same side of the energy maximum, so the barrier from this end point is underestimated.", "neb_electronic_states": "The barrier may be based on energies from two different electronic states.", "barrier_in_doubt": "The path is highest at an end point, so it has no barrier, to the accuracy of force_tolerance.", "changed_order": "The magnetic order differs from the initial order or from that of an earlier SCF run.", "lost_moment": "An atom or the cell lost its initial magnetic moment."}, "run_times": ["a first look at one charge, with several r²SCAN relaxations side by side, in our DFT code (81 atoms): 575 s on 16 vCPUs (AMD EPYC).", "a stretch of the search, which is many r²SCAN relaxations and elastic bands, in our DFT code, 19 runs (81 to 251 atoms): 1,840 to 8,399 s each on 16 vCPUs (AMD EPYC).", "r²SCAN single point, in our DFT code, 10 runs (81 atoms): 11 to 63 s each on 16 vCPUs (AMD EPYC, Intel Xeon).", "r²SCAN single point, at the higher cutoff and on the finer mesh, in our DFT code, 8 runs (251 atoms): 107 to 200 s each on 16 vCPUs (AMD EPYC, Intel Xeon).", "relaxations in r²SCAN and then in HSE06, in our DFT code, 3 runs (81 atoms): 132 to 255 s each on 16 vCPUs (AMD EPYC).", "elastic bands in r²SCAN and then in HSE06, with their ends' relaxations, in our DFT code, 5 runs (81 atoms): 821 to 1,281 s each on 16 vCPUs (AMD EPYC).", "HSE06 single point, in our DFT code, 2 runs (81 atoms): 94 to 116 s each on 16 vCPUs (AMD EPYC)."]}